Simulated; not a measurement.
{"formula": "Ba7CoV6O21Cl4", "space_group": "Cmcm", "property": "effective masses", "method": {"name": "r²SCAN+U without spin–orbit coupling or phonons, as the bare bands' conductivity masses, averaged over each edge's carriers at 300 K", "program": "The DFT code and BoltzTraP2 26.3.1"}, "notes": ["A carrier's mass is the harmonic mean over directions.", "The distance to the next band is the least at one k-point, among the states within 0.1 eV of the edge.", "A density-of-states mass is that of one band with both spins which would hold as many carriers.", "The moments are held in their order, which a real crystal may have lost at 300 K. Another order, even of nearly the same energy, can halve or double a heavy mass.", "Values are capped at 50 mₑ. A heavier mass is only rough, and the interpolation's noise can make it far too light.", "These masses can depend strongly on the U, and with the same U two codes differed by a quarter in one of our tests. Real carriers in such a crystal may hop as small polarons, which are left out.", "Coordinates of k are in the reciprocal axes of the conventional cell.", "The remaining notes are on the crystal's structure and ground state.", "In our tests on oxides, the gap in r²SCAN with a U missed measured ones by 0.5 eV on average, and was about as often too wide as too narrow.", "r²SCAN+U can choose the wrong magnetic order, or give one to a crystal that really has none."], "caution": "Some of these results are doubtful; see the notes after them.", "values": {"electron_mass_mₑ": 15, "electron_masses_by_direction_mₑ": {"along c": 5.6, "along a": "over 50", "along b": "over 50"}, "electron_density_of_states_mass_mₑ": 7.9, "effective_density_of_conduction_states_at_300_K_per_cm3": 5.6e+20, "conduction_bottom_at": "zone-boundary point k = (1, 0, 0)", "distance_to_the_next_conduction_band_of_its_spin_eV": 0.0, "distance_to_the_conduction_bottom_of_the_other_spin_eV": 0.05, "hole_mass_mₑ": 20, "hole_masses_by_direction_mₑ": {"along c": 6.8, "along a": "over 50", "along b": "over 50"}, "hole_density_of_states_mass_mₑ": 7.3, "effective_density_of_valence_states_at_300_K_per_cm3": 4.9e+20, "valence_top_at": "Γ", "distance_to_the_next_valence_band_of_its_spin_eV": 0.0, "distance_to_the_valence_top_of_the_other_spin_eV": 0.12}, "structure": {"cell": {"a": 16.756, "b": 10.601, "c": 14.803}, "sites": [["Ba", "4c", 0, 0.1377, 0.25], ["Ba", "8g", 0.1524, 0.6948, 0.25], ["Ba", "16h", 0.1459, 0.3087, 0.0381], ["Co", "4a", 0, 0, 0], ["V", "8f", 0, 0.492, 0.1375], ["V", "16h", 0.1711, 0.0035, 0.1316], ["O", "4c", 0, 0.5565, 0.25], ["O", "8f", 0, 0.3332, 0.1263], ["O", "8g", 0.1464, 0.98, 0.25], ["O", "16h", 0.085, 0.4552, 0.5914], ["O", "16h", 0.0885, 0.0737, 0.0852], ["O", "16h", 0.1942, 0.1378, 0.588], ["O", "16h", 0.2468, 0.1037, 0.1171], ["Cl", "8f", 0, 0.183, 0.6105], ["Cl", "8g", 0.1647, 0.3265, 0.25]], "relaxed_in": "r²SCAN+U (U = 2.3 eV on Co and 1 eV on V)", "starting_structure": "a calculated one from the Materials Project"}, "ground_state": {"method": "r²SCAN+U", "program": "dft", "energy_above_hull_meV_per_atom": 0, "magnetic_order": "ferromagnetic", "kind_of_order_is_decided_in_this_method": false}, "notes_on_the_results": {"notes": ["The conduction band comes within 0.02 eV of its bottom at the zone-boundary point k = (0.5, 0.5, 0) too.", "Electrons, whose edge lies at the zone-boundary point k = (1, 0, 0): 5.64 mₑ along c, 68 along a and 100 along b, with a harmonic mean of 14.9. Their band comes within 0.02 eV of that edge at the zone-boundary point k = (0.5, 0.5, 0), where the gap counts as direct. Their density-of-states mass, that of one band with both spins which would hold as many carriers as all their valleys do, is 7.90 mₑ. At the edge's own wavevector, the next band of its spin lies 0.11 eV higher. Among the states within 0.1 eV of the edge, that vertical distance falls to zero. The other spin's edge lies about 0.05 eV higher.", "The valence band comes within 0.02 eV of its top at the zone-boundary point k = (0.5, 0.5, 0) too.", "Holes, whose edge lies at Γ: 6.82 mₑ along c, 360 along a and 400 along b, with a harmonic mean of 19.8. Their band comes within 0.02 eV of that edge at the zone-boundary point k = (0.5, 0.5, 0), where the gap counts as direct. Their density-of-states mass, that of one band with both spins which would hold as many carriers as all their valleys do, is 7.30 mₑ. At the edge's own wavevector, the next band of its spin lies 0.09 eV lower. Among the states within 0.1 eV of the edge, that vertical distance falls to zero. The other spin's edge lies about 0.12 eV lower.", "The remaining notes are on the crystal's structure and ground state.", "The magnetic order is undecided, since the lowest states are too close to rank with confidence. The spins lie 7.4 Å or more apart and hardly couple, so they would be paramagnetic at all but the lowest temperatures.", "The gap depends on the order: in r²SCAN+U and on the same k-points, another state, with opposed spins and no net moment, has a gap that is 0.05 eV wider."], "on_the_method": {"known_error": "We have no test on magnets or on bands as narrow as its electrons' and holes', whose masses depend strongly on the functional and the U, and whose real carriers often hop as small polarons."}}, "run_times": {"this_property": ["r²SCAN+U single point with band energies, 10 runs (78 atoms, 32 k-points, spin-polarised): from 95 s (bands at 2 k-points) to 8.7 min (bands at 108 k-points) on 16 vCPUs, summing to 51 min.", "BoltzTraP2, band interpolation and Boltzmann transport (78 atoms, 39 bands, 145 irreducible k-points): 7 s on 4 vCPUs (Intel Xeon).", "Together these used 13 vCPU-hours."]}}